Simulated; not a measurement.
{"formula": "Ca2MgZnN", "space_group": "P4/mmm", "property": "Bader charges", "method": {"name": "r²SCAN, with Bader's analysis of the density", "program": "our DFT code", "known_error": "In our tests on over 100 crystals, our DFT code's and VASP's mean charges of an element differed by 0.01 e in the median, and by about 0.3 e at most, in perchlorates, where our DFT code's match a calculation with all the electrons."}, "notes": ["A Bader charge is not an oxidation state: in a salt it's usually smaller, and in an alloy it also counts how the atoms share the space.", "Our own script averages the atoms' charges, and gives any maximum of the density on a bond between two like atoms of a non-metal or metalloid to those atoms."], "caution": "Some of these results are doubtful; see the notes after them.", "values": {"mean_charges_e": null}, "structure": {"cell": {"a": 4.934, "c": 4.193}, "sites": [["Ca", "2e", 0, 0.5, 0.5], ["Mg", "1a", 0, 0, 0], ["Zn", "1c", 0.5, 0.5, 0], ["N", "1b", 0, 0, 0.5]], "relaxed_in": "r²SCAN", "starting_structure": "a calculated one from the Alexandria database"}, "ground_state": {"method": "r²SCAN", "program": "our DFT code", "energy_above_hull_meV_per_atom": 110, "magnetic_order": "antiferromagnetic"}, "notes_on_the_results": {"notes": ["A run for this analysis departs from the ground state's: a moment differs by 0.16 μB. So one of the two isn't converged, or they are in different states. For that reason its figures, which follow, don't count as the crystal's values.", "Bader charges, in e, as each element's mean: Ca +1.34, Mg +1.44, Zn −1.83 and N −2.28.", "The atoms' regions have mean volumes, in Å³, of: Ca 14.5, Mg 8.8, Zn 42.4 and N 21.9.", "The remaining notes are on the crystal's structure and ground state.", "Only some starts reach its moments, and DFT often gives such a metal moments that the real one lacks, so this one's may not be real.", "In its magnetic order, a distortion strains the crystal by up to 0.3%, which is averaged out in the structure that is given."]}, "run_times": {"this_property": ["Our DFT code, r²SCAN single point with Bader charges, 2 runs (10 atoms, 432 k-points, spin-polarised): 23 to 57 s each on 16 vCPUs."]}}